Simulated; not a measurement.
{"material": "amorphous Si₀.₆Sn₀.₄O₂ on GaN", "family": "amorphous insulators on GaN and silicon carbide", "design": {"channel": "GaN", "host": "Si", "guest": "Sn", "share": 0.4, "nitrogen": 0}, "what": "one periodic stack of amorphous Si₀.₆Sn₀.₄O₂ and GaN(0001), with two interfaces", "formula": "Ga120Sn16H18N120O89Si24", "method": "Quenched from the melt with the learned potential PET-MAD, and partly relaxed in r²SCAN with the channel's inner planes held. The barriers use this stack's line-up, HSE06 edges for the channel, and dielectric-dependent PBE0 edges for the vibrating glass. The channel is two mirrored halves, whose backs are capped with hydrogen and face each other across a gap.", "check_against_measurements": {"summary": "Barriers for holes were compared with 18 photoemission values from three groups, mostly of simple oxides on GaN. A change of insulator within one group's values was 0.63 eV off, against 1.03 eV for predicting no change, but among the metal oxides alone it was hardly better than predicting no change. Barriers for electrons failed the same check (1.6 eV off, no better than no change), and oxynitrides, the interface's own dipole and the other properties are unchecked.", "properties": {"barrier for holes": {"bar": "missed, with an error in a change of 0.63 eV, where 0.5 was allowed and predicting no change gives 1.03", "least_change_taken_as_resolved": "0.65 eV"}}, "failed": {"barrier for electrons": "an error in a change of 1.63 eV, against a bar of 0.50 and 1.60 for predicting no change"}}, "known_limit": "Against 12 measured cases on GaN and SiC, ten of this method's conduction edges were within about 0.8 eV, as often high as low. MgO's was about 3 eV too low, and that of an oxide of Al and Ti 1.5 eV too high. So a change in the barrier for electrons between insulators was no better than predicting none.", "caveats": ["By our own rule, a cell is partly crystallised if its cations' strongest Bragg peak is over half a perfect crystal's. Glassy ones have 0.15 to 0.4 of it, and some lie between.", "The hybrid's gaps of these glasses can miss those of real films by about 2 eV either way. Silica's is 9.9 eV against a measured 8.9 (Afanas'ev and Stesmans, 2000), and MgO's barriers on GaN are 2.3 eV for holes and 0.1 for electrons, against a measured 1.2 and 2.8 (Supardan and colleagues, 2019)."], "against_photoemission": "This very pair wasn't compared. In the check's SiO₂ on GaN, the barrier for holes is within 0.1 eV of the median of 2 series of measurements (whose values span 1.2 eV). This design may miss by another amount.", "quench_ps": 13.8, "partly_crystallised": false, "strongest_bragg_peak_of_the_cations": 0.286, "barriers_ev": {"electrons": 1.025, "holes": 1.88}, "r2scan_gap_at_one_k_point_ev": 1.952, "largest_force_left_ev_angstrom": 0.061, "structure_from_learned_potential": {"lattice_angstrom": [[9.567, 5.524, 0.0], [-9.567, 5.524, 0.0], [0.0, 0.0, 49.866]], "sites_fractional": [["Ga", 0.9937, 0.4917, 0.563], ["Ga", 0.1712, 0.8318, 0.5642], ["Ga", 0.002, 0.0019, 0.5625], ["Ga", 0.1685, 0.3357, 0.562], ["Ga", 0.3318, 0.6682, 0.5626], ["Ga", 0.3317, 0.164, 0.5607], ["Ga", 0.4985, 0.5016, 0.5617], ["Ga", 0.6629, 0.8291, 0.5625], ["Ga", 0.5043, 0.0033, 0.5624], ["Ga", 0.6649, 0.3346, 0.5629], ["Ga", 0.8306, 0.6663, 0.564], ["Ga", 0.84, 0.1666, 0.5615], ["N", 0.1627, 0.6632, 0.5512], ["N", 0.3336, 0.997, 0.5496], ["N", 0.1667, 0.1664, 0.5488], ["N", 0.3322, 0.503, 0.5493], ["N", 0.498, 0.834, 0.5494], ["N", 0.4984, 0.3335, 0.5499], ["N", 0.6669, 0.6652, 0.5491], ["N", 0.8319, 0.9942, 0.5499], ["N", 0.6727, 0.1709, 0.5501], ["N", 0.8314, 0.5012, 0.5502], ["N", 0.0034, 0.8336, 0.5519], ["N", 0.0023, 0.3335, 0.5482], ["Ga", 0.1661, 0.6661, 0.5112], ["Ga", 0.3332, 0.9989, 0.5106], ["Ga", 0.1664, 0.1668, 0.5102], ["Ga", 0.3329, 0.5004, 0.5105], ["Ga", 0.4997, 0.8334, 0.5106], ["Ga", 0.5002, 0.3338, 0.5106], ["Ga", 0.6671, 0.6666, 0.5106], ["Ga", 0.8329, 0.9988, 0.5107], ["Ga", 0.6677, 0.1675, 0.5108], ["Ga", 0.8331, 0.5004, 0.5111], ["Ga", 0.0006, 0.8332, 0.5115], ["Ga", 0.0006, 0.3337, 0.5101], ["N", 0.0, 0.5, 0.4977], ["N", 0.1667, 0.8333, 0.4977], ["N", 0.0, 0.0, 0.4977], ["N", 0.1667, 0.3333, 0.4977], ["N", 0.3333, 0.6667, 0.4977], ["N", 0.3333, 0.1667, 0.4977], ["N", 0.5, 0.5, 0.4977], ["N", 0.6667, 0.8333, 0.4977], ["N", 0.5, 0.0, 0.4977], ["N", 0.6667, 0.3333, 0.4977], ["N", 0.8333, 0.6667, 0.4977], ["N", 0.8333, 0.1667, 0.4977], ["Ga", 0.0, 0.5, 0.4585], ["Ga", 0.1667, 0.8333, 0.4585], ["Ga", 0.0, 0.0, 0.4585], ["Ga", 0.1667, 0.3333, 0.4585], ["Ga", 0.3333, 0.6667, 0.4585], ["Ga", 0.3333, 0.1667, 0.4585], ["Ga", 0.5, 0.5, 0.4585], ["Ga", 0.6667, 0.8333, 0.4585], ["Ga", 0.5, 0.0, 0.4585], ["Ga", 0.6667, 0.3333, 0.4585], ["Ga", 0.8333, 0.6667, 0.4585], ["Ga", 0.8333, 0.1667, 0.4585], ["N", 0.1667, 0.6667, 0.4457], ["N", 0.3333, 1.0, 0.4457], ["N", 0.1667, 0.1667, 0.4457], ["N", 0.3333, 0.5, 0.4457], ["N", 0.5, 0.8333, 0.4457], ["N", 0.5, 0.3333, 0.4457], ["N", 0.6667, 0.6667, 0.4457], ["N", 0.8333, 1.0, 0.4457], ["N", 0.6667, 0.1667, 0.4457], ["N", 0.8333, 0.5, 0.4457], ["N", 0.0, 0.8333, 0.4457], ["N", 1.0, 0.3333, 0.4457], ["Ga", 0.1667, 0.6667, 0.4064], ["Ga", 0.3333, 1.0, 0.4064], ["Ga", 0.1667, 0.1667, 0.4064], ["Ga", 0.3333, 0.5, 0.4064], ["Ga", 0.5, 0.8333, 0.4064], ["Ga", 0.5, 0.3333, 0.4064], ["Ga", 0.6667, 0.6667, 0.4064], ["Ga", 0.8333, 1.0, 0.4064], ["Ga", 0.6667, 0.1667, 0.4064], ["Ga", 0.8333, 0.5, 0.4064], ["Ga", 0.0, 0.8333, 0.4064], ["Ga", 1.0, 0.3333, 0.4064], ["N", 0.0, 0.5, 0.3936], ["N", 0.1667, 0.8333, 0.3936], ["N", 0.0, 0.0, 0.3936], ["N", 0.1667, 0.3333, 0.3936], ["N", 0.3333, 0.6667, 0.3936], ["N", 0.3333, 0.1667, 0.3936], ["N", 0.5, 0.5, 0.3936], ["N", 0.6667, 0.8333, 0.3936], ["N", 0.5, 0.0, 0.3936], ["N", 0.6667, 0.3333, 0.3936], ["N", 0.8333, 0.6667, 0.3936], ["N", 0.8333, 0.1667, 0.3936], ["Ga", 0.0, 0.5, 0.3543], ["Ga", 0.1667, 0.8333, 0.3543], ["Ga", 0.0, 0.0, 0.3543], ["Ga", 0.1667, 0.3333, 0.3543], ["Ga", 0.3333, 0.6667, 0.3543], ["Ga", 0.3333, 0.1667, 0.3543], ["Ga", 0.5, 0.5, 0.3543], ["Ga", 0.6667, 0.8333, 0.3543], ["Ga", 0.5, 0.0, 0.3543], ["Ga", 0.6667, 0.3333, 0.3543], ["Ga", 0.8333, 0.6667, 0.3543], ["Ga", 0.8333, 0.1667, 0.3543], ["N", 0.1667, 0.6667, 0.3415], ["N", 0.3333, 1.0, 0.3415], ["N", 0.1667, 0.1667, 0.3415], ["N", 0.3333, 0.5, 0.3415], ["N", 0.5, 0.8333, 0.3415], ["N", 0.5, 0.3333, 0.3415], ["N", 0.6667, 0.6667, 0.3415], ["N", 0.8333, 1.0, 0.3415], ["N", 0.6667, 0.1667, 0.3415], ["N", 0.8333, 0.5, 0.3415], ["N", 0.0, 0.8333, 0.3415], ["N", 1.0, 0.3333, 0.3415], ["H", 0.3333, 1.0, 0.321], ["H", 0.1667, 0.1667, 0.321], ["H", 0.3333, 0.5, 0.321], ["H", 0.5, 0.8333, 0.321], ["H", 0.6667, 0.6667, 0.321], ["H", 0.6667, 0.1667, 0.321], ["H", 0.8333, 0.5, 0.321], ["H", 0.0, 0.8333, 0.321], ["H", 1.0, 0.3333, 0.321], ["Ga", 0.9985, 0.5006, 0.0026], ["Ga", 0.1668, 0.838, 0.999], ["Ga", 0.9997, 0.0014, 0.9978], ["Ga", 0.1666, 0.3349, 0.0025], ["Ga", 0.3347, 0.666, 0.9987], ["Ga", 0.3333, 0.1658, 0.0063], ["Ga", 0.4937, 0.4943, 0.9983], ["Ga", 0.667, 0.8308, 0.9977], ["Ga", 0.5018, 0.9999, 0.9991], ["Ga", 0.664, 0.3306, 0.9998], ["Ga", 0.836, 0.6639, 0.9981], ["Ga", 0.8326, 0.1658, 1.0], ["N", 0.1679, 0.6699, 0.0116], ["N", 0.3359, 0.0002, 0.0136], ["N", 0.1666, 0.1677, 0.0134], ["N", 0.3328, 0.5012, 0.0139], ["N", 0.5007, 0.8319, 0.0118], ["N", 0.4984, 0.3336, 0.0137], ["N", 0.6654, 0.6606, 0.0106], ["N", 0.8326, 0.999, 0.012], ["N", 0.6672, 0.1667, 0.0128], ["N", 0.8308, 0.4976, 0.0133], ["N", 0.9987, 0.8353, 0.012], ["N", 0.9991, 0.3334, 0.014], ["Ga", 0.1679, 0.6677, 0.0516], ["Ga", 0.3341, 0.9986, 0.0527], ["Ga", 0.1651, 0.1662, 0.0528], ["Ga", 0.3341, 0.5009, 0.0523], ["Ga", 0.5007, 0.833, 0.0512], ["Ga", 0.5013, 0.3353, 0.0527], ["Ga", 0.6667, 0.6659, 0.0507], ["Ga", 0.833, 0.9994, 0.0513], ["Ga", 0.6669, 0.1668, 0.0518], ["Ga", 0.8325, 0.5001, 0.0522], ["Ga", 0.9996, 0.8337, 0.0512], ["Ga", 0.9993, 0.3329, 0.0527], ["N", 0.0, 0.5, 0.0649], ["N", 0.1667, 0.8333, 0.0649], ["N", 0.0, 0.0, 0.0649], ["N", 0.1667, 0.3333, 0.0649], ["N", 0.3333, 0.6667, 0.0649], ["N", 0.3333, 0.1667, 0.0649], ["N", 0.5, 0.5, 0.0649], ["N", 0.6667, 0.8333, 0.0649], ["N", 0.5, 0.0, 0.0649], ["N", 0.6667, 0.3333, 0.0649], ["N", 0.8333, 0.6667, 0.0649], ["N", 0.8333, 0.1667, 0.0649], ["Ga", 0.0, 0.5, 0.1042], ["Ga", 0.1667, 0.8333, 0.1042], ["Ga", 0.0, 0.0, 0.1042], ["Ga", 0.1667, 0.3333, 0.1042], ["Ga", 0.3333, 0.6667, 0.1042], ["Ga", 0.3333, 0.1667, 0.1042], ["Ga", 0.5, 0.5, 0.1042], ["Ga", 0.6667, 0.8333, 0.1042], ["Ga", 0.5, 0.0, 0.1042], ["Ga", 0.6667, 0.3333, 0.1042], ["Ga", 0.8333, 0.6667, 0.1042], ["Ga", 0.8333, 0.1667, 0.1042], ["N", 0.1667, 0.6667, 0.117], ["N", 0.3333, 1.0, 0.117], ["N", 0.1667, 0.1667, 0.117], ["N", 0.3333, 0.5, 0.117], ["N", 0.5, 0.8333, 0.117], ["N", 0.5, 0.3333, 0.117], ["N", 0.6667, 0.6667, 0.117], ["N", 0.8333, 1.0, 0.117], ["N", 0.6667, 0.1667, 0.117], ["N", 0.8333, 0.5, 0.117], ["N", 0.0, 0.8333, 0.117], ["N", 1.0, 0.3333, 0.117], ["Ga", 0.1667, 0.6667, 0.1562], ["Ga", 0.3333, 1.0, 0.1562], ["Ga", 0.1667, 0.1667, 0.1562], ["Ga", 0.3333, 0.5, 0.1562], ["Ga", 0.5, 0.8333, 0.1562], ["Ga", 0.5, 0.3333, 0.1562], ["Ga", 0.6667, 0.6667, 0.1562], ["Ga", 0.8333, 1.0, 0.1562], ["Ga", 0.6667, 0.1667, 0.1562], ["Ga", 0.8333, 0.5, 0.1562], ["Ga", 0.0, 0.8333, 0.1562], ["Ga", 1.0, 0.3333, 0.1562], ["N", 0.0, 0.5, 0.1691], ["N", 0.1667, 0.8333, 0.1691], ["N", 0.0, 0.0, 0.1691], ["N", 0.1667, 0.3333, 0.1691], ["N", 0.3333, 0.6667, 0.1691], ["N", 0.3333, 0.1667, 0.1691], ["N", 0.5, 0.5, 0.1691], ["N", 0.6667, 0.8333, 0.1691], ["N", 0.5, 0.0, 0.1691], ["N", 0.6667, 0.3333, 0.1691], ["N", 0.8333, 0.6667, 0.1691], ["N", 0.8333, 0.1667, 0.1691], ["Ga", 0.0, 0.5, 0.2083], ["Ga", 0.1667, 0.8333, 0.2083], ["Ga", 0.0, 0.0, 0.2083], ["Ga", 0.1667, 0.3333, 0.2083], ["Ga", 0.3333, 0.6667, 0.2083], ["Ga", 0.3333, 0.1667, 0.2083], ["Ga", 0.5, 0.5, 0.2083], ["Ga", 0.6667, 0.8333, 0.2083], ["Ga", 0.5, 0.0, 0.2083], ["Ga", 0.6667, 0.3333, 0.2083], ["Ga", 0.8333, 0.6667, 0.2083], ["Ga", 0.8333, 0.1667, 0.2083], ["N", 0.1667, 0.6667, 0.2212], ["N", 0.3333, 1.0, 0.2212], ["N", 0.1667, 0.1667, 0.2212], ["N", 0.3333, 0.5, 0.2212], ["N", 0.5, 0.8333, 0.2212], ["N", 0.5, 0.3333, 0.2212], ["N", 0.6667, 0.6667, 0.2212], ["N", 0.8333, 1.0, 0.2212], ["N", 0.6667, 0.1667, 0.2212], ["N", 0.8333, 0.5, 0.2212], ["N", 0.0, 0.8333, 0.2212], ["N", 1.0, 0.3333, 0.2212], ["H", 0.3333, 1.0, 0.2416], ["H", 0.1667, 0.1667, 0.2416], ["H", 0.3333, 0.5, 0.2416], ["H", 0.5, 0.8333, 0.2416], ["H", 0.6667, 0.6667, 0.2416], ["H", 0.6667, 0.1667, 0.2416], ["H", 0.8333, 0.5, 0.2416], ["H", 0.0, 0.8333, 0.2416], ["H", 1.0, 0.3333, 0.2416], ["O", 0.4747, 0.511, 0.5983], ["O", 0.0778, 0.2314, 0.7611], ["O", 0.724, 0.1273, 0.635], ["O", 0.5225, 0.0164, 0.9637], ["Si", 0.5117, 0.9901, 0.9319], ["O", 0.5193, 0.0235, 0.598], ["O", 0.3496, 0.9007, 0.9222], ["O", 0.5786, 0.2023, 0.7324], ["O", 0.991, 0.8378, 0.6384], ["O", 0.1159, 0.1931, 0.9048], ["O", 0.4644, 0.6219, 0.8058], ["Sn", 0.8462, 0.4915, 0.6791], ["Si", 0.8814, 0.0296, 0.8129], ["O", 0.4217, 0.4486, 0.9639], ["Si", 0.5289, 0.2752, 0.71], ["O", 0.1226, 0.0184, 0.6849], ["Si", 0.5135, 0.6178, 0.7759], ["Sn", 0.1694, 0.9961, 0.6229], ["O", 0.6582, 0.3625, 0.6894], ["Si", 0.3173, 0.494, 0.9509], ["O", 0.22, 0.3713, 0.8235], ["Si", 0.4589, 0.5302, 0.6624], ["O", 0.3942, 0.1527, 0.6927], ["O", 0.8274, 0.5129, 0.7836], ["Si", 0.1959, 0.8567, 0.9332], ["O", 0.878, 0.3462, 0.6602], ["O", 0.3786, 0.517, 0.7581], ["O", 0.7596, 0.6889, 0.6571], ["O", 0.0131, 0.3497, 0.9206], ["O", 0.0816, 0.9807, 0.7472], ["O", 0.5169, 0.6014, 0.6914], ["O", 0.137, 0.4, 0.8736], ["O", 0.8168, 0.68, 0.6001], ["O", 0.7846, 0.6877, 0.8183], ["O", 0.2014, 0.8918, 0.9646], ["O", 0.9855, 0.48, 0.9634], ["O", 0.6231, 0.7924, 0.5979], ["Si", 0.6774, 0.8313, 0.9303], ["Sn", 0.0233, 0.0212, 0.9261], ["O", 0.5528, 0.3865, 0.9012], ["O", 0.6191, 0.7694, 0.845], ["Sn", 0.4608, 0.2909, 0.625], ["O", 0.2218, 0.3006, 0.7147], ["O", 0.9692, 0.4867, 0.7117], ["Si", 0.1877, 0.4706, 0.8442], ["O", 0.0057, 0.0322, 0.7945], ["O", 0.3311, 0.6209, 0.8485], ["O", 0.8456, 0.5361, 0.6387], ["Sn", 0.608, 0.5709, 0.8876], ["Sn", 0.6414, 0.3282, 0.9276], ["O", 0.1629, 0.3174, 0.5984], ["O", 0.6953, 0.8255, 0.9623], ["O", 0.3381, 0.6397, 0.9622], ["O", 0.0332, 0.0408, 0.6006], ["O", 0.1341, 0.9377, 0.916], ["Sn", 0.8287, 0.1366, 0.6704], ["Si", 0.9729, 0.8112, 0.7428], ["Si", 0.0262, 0.186, 0.6107], ["Si", 0.4734, 0.6275, 0.8383], ["Si", 0.0099, 0.0594, 0.7627], ["Sn", 0.0689, 0.3482, 0.7283], ["O", 0.2619, 0.8802, 0.7037], ["O", 0.0733, 0.4844, 0.8257], ["O", 0.2614, 0.9423, 0.6531], ["Si", 0.2668, 0.9996, 0.6844], ["O", 0.2271, 0.5473, 0.7152], ["O", 0.285, 0.4606, 0.9193], ["O", 0.0451, 0.0649, 0.964], ["Si", 0.4895, 0.658, 0.61], ["O", 0.482, 0.6537, 0.6419], ["O", 0.8293, 0.9155, 0.9157], ["O", 0.4779, 0.9021, 0.644], ["O", 0.8289, 0.9609, 0.672], ["Si", 0.7017, 0.9306, 0.7649], ["Si", 0.8476, 0.6847, 0.6314], ["Si", 0.7788, 0.6297, 0.7884], ["O", 0.873, 0.7891, 0.7177], ["O", 0.9113, 0.1873, 0.8145], ["Sn", 0.9291, 0.5016, 0.7528], ["O", 0.8665, 0.2042, 0.9638], ["Sn", 0.8168, 0.3484, 0.6222], ["O", 0.9989, 0.2334, 0.6941], ["O", 0.8534, 0.9934, 0.75], ["O", 0.1951, 0.8416, 0.6029], ["O", 0.5231, 0.1692, 0.6413], ["Sn", 0.3946, 0.4849, 0.7203], ["O", 0.7883, 0.7062, 0.8706], ["O", 0.5876, 0.1407, 0.9165], ["O", 0.8897, 0.659, 0.9634], ["O", 0.5895, 0.7676, 0.76], ["O", 0.9875, 0.6927, 0.6834], ["O", 0.6393, 0.023, 0.7524], ["O", 0.622, 0.5596, 0.7769], ["O", 0.8856, 0.1691, 0.597], ["Sn", 0.909, 0.8435, 0.6798], ["O", 0.0139, 0.1894, 0.6433], ["Sn", 0.0726, 0.3498, 0.7979], ["O", 0.4947, 0.3801, 0.7252], ["Si", 0.1403, 0.3485, 0.9034], ["O", 0.8797, 0.7622, 0.7699], ["O", 0.6288, 0.3493, 0.9655], ["Si", 0.9444, 0.5836, 0.9433], ["O", 0.2926, 0.424, 0.6649], ["O", 0.3329, 0.1486, 0.5977], ["O", 0.0899, 0.6886, 0.9289], ["O", 0.5893, 0.9069, 0.9225], ["O", 0.9734, 0.4616, 0.5988], ["Si", 0.6927, 0.1518, 0.7314], ["Si", 0.7712, 0.7768, 0.8436], ["O", 0.5929, 0.673, 0.918], ["Sn", 0.1629, 0.2289, 0.6748], ["O", 0.8357, 0.4794, 0.9216], ["Si", 0.5546, 0.0515, 0.6293], ["O", 0.6518, 0.3405, 0.6005], ["O", 0.0434, 0.7091, 0.7412], ["O", 0.531, 0.4443, 0.6499], ["O", 0.2575, 0.1828, 0.643], ["O", 0.4891, 0.5092, 0.8551], ["O", 0.8459, 0.2828, 0.7426], ["O", 0.3473, 0.6741, 0.6013], ["O", 0.7046, 0.1121, 0.7009], ["O", 0.8775, 0.9436, 0.8394], ["Si", 0.9964, 0.3413, 0.9524], ["O", 0.7322, 0.9431, 0.7969], ["Sn", 0.2856, 0.774, 0.6327], ["Sn", 0.1557, 0.6737, 0.6994], ["O", 0.152, 0.3717, 0.9647], ["O", 0.1888, 0.6398, 0.6607], ["O", 0.0792, 0.4626, 0.7645]]}, "structure_after_r2scan": {"lattice_angstrom": [[9.567, 5.524, 0.0], [-9.567, 5.524, 0.0], [0.0, 0.0, 49.866]], "sites_fractional": [["Ga", 0.9969, 0.4955, 0.5631], ["Ga", 0.1716, 0.8327, 0.5641], ["Ga", 0.0022, 0.0031, 0.5625], ["Ga", 0.1695, 0.3366, 0.5622], ["Ga", 0.3322, 0.6687, 0.5626], ["Ga", 0.3323, 0.1645, 0.5609], ["Ga", 0.4993, 0.5027, 0.5618], ["Ga", 0.6624, 0.8293, 0.563], ["Ga", 0.5043, 0.0029, 0.5624], ["Ga", 0.6659, 0.3346, 0.5635], ["Ga", 0.8307, 0.6663, 0.564], ["Ga", 0.8394, 0.169, 0.5617], ["N", 0.1646, 0.6655, 0.5509], ["N", 0.3343, 0.9979, 0.5496], ["N", 0.1673, 0.1673, 0.549], ["N", 0.3325, 0.5033, 0.5493], ["N", 0.4985, 0.8342, 0.5494], ["N", 0.4996, 0.3342, 0.5503], ["N", 0.6677, 0.6667, 0.5492], ["N", 0.832, 0.9969, 0.5507], ["N", 0.6723, 0.171, 0.5502], ["N", 0.8319, 0.5012, 0.5504], ["N", 0.0033, 0.8348, 0.552], ["N", 0.0029, 0.3346, 0.5486], ["Ga", 0.1664, 0.6664, 0.5111], ["Ga", 0.3334, 0.9991, 0.5106], ["Ga", 0.1666, 0.1671, 0.5103], ["Ga", 0.3328, 0.5004, 0.5105], ["Ga", 0.4998, 0.8334, 0.5107], ["Ga", 0.5006, 0.3339, 0.5107], ["Ga", 0.6672, 0.6669, 0.5106], ["Ga", 0.8327, 0.9992, 0.5109], ["Ga", 0.6677, 0.1676, 0.5108], ["Ga", 0.833, 0.5003, 0.5112], ["Ga", 0.0005, 0.8332, 0.5115], ["Ga", 0.0007, 0.334, 0.5103], ["N", 0.0, 0.5, 0.4977], ["N", 0.1667, 0.8333, 0.4977], ["N", 0.0, 0.0, 0.4977], ["N", 0.1667, 0.3333, 0.4977], ["N", 0.3333, 0.6667, 0.4977], ["N", 0.3333, 0.1667, 0.4977], ["N", 0.5, 0.5, 0.4977], ["N", 0.6667, 0.8333, 0.4977], ["N", 0.5, 0.0, 0.4977], ["N", 0.6667, 0.3333, 0.4977], ["N", 0.8333, 0.6667, 0.4977], ["N", 0.8333, 0.1667, 0.4977], ["Ga", 0.0, 0.5, 0.4585], ["Ga", 0.1667, 0.8333, 0.4585], ["Ga", 0.0, 0.0, 0.4585], ["Ga", 0.1667, 0.3333, 0.4585], ["Ga", 0.3333, 0.6667, 0.4585], ["Ga", 0.3333, 0.1667, 0.4585], ["Ga", 0.5, 0.5, 0.4585], ["Ga", 0.6667, 0.8333, 0.4585], ["Ga", 0.5, 0.0, 0.4585], ["Ga", 0.6667, 0.3333, 0.4585], ["Ga", 0.8333, 0.6667, 0.4585], ["Ga", 0.8333, 0.1667, 0.4585], ["N", 0.1667, 0.6667, 0.4457], ["N", 0.3333, 1.0, 0.4457], ["N", 0.1667, 0.1667, 0.4457], ["N", 0.3333, 0.5, 0.4457], ["N", 0.5, 0.8333, 0.4457], ["N", 0.5, 0.3333, 0.4457], ["N", 0.6667, 0.6667, 0.4457], ["N", 0.8333, 1.0, 0.4457], ["N", 0.6667, 0.1667, 0.4457], ["N", 0.8333, 0.5, 0.4457], ["N", 0.0, 0.8333, 0.4457], ["N", 1.0, 0.3333, 0.4457], ["Ga", 0.1667, 0.6667, 0.4064], ["Ga", 0.3333, 1.0, 0.4064], ["Ga", 0.1667, 0.1667, 0.4064], ["Ga", 0.3333, 0.5, 0.4064], ["Ga", 0.5, 0.8333, 0.4064], ["Ga", 0.5, 0.3333, 0.4064], ["Ga", 0.6667, 0.6667, 0.4064], ["Ga", 0.8333, 1.0, 0.4064], ["Ga", 0.6667, 0.1667, 0.4064], ["Ga", 0.8333, 0.5, 0.4064], ["Ga", 0.0, 0.8333, 0.4064], ["Ga", 1.0, 0.3333, 0.4064], ["N", 0.0, 0.5, 0.3936], ["N", 0.1667, 0.8333, 0.3936], ["N", 0.0, 0.0, 0.3936], ["N", 0.1667, 0.3333, 0.3936], ["N", 0.3333, 0.6667, 0.3936], ["N", 0.3333, 0.1667, 0.3936], ["N", 0.5, 0.5, 0.3936], ["N", 0.6667, 0.8333, 0.3936], ["N", 0.5, 0.0, 0.3936], ["N", 0.6667, 0.3333, 0.3936], ["N", 0.8333, 0.6667, 0.3936], ["N", 0.8333, 0.1667, 0.3936], ["Ga", 0.0, 0.5, 0.3543], ["Ga", 0.1667, 0.8333, 0.3543], ["Ga", 0.0, 0.0, 0.3543], ["Ga", 0.1667, 0.3333, 0.3543], ["Ga", 0.3333, 0.6667, 0.3543], ["Ga", 0.3333, 0.1667, 0.3543], ["Ga", 0.5, 0.5, 0.3543], ["Ga", 0.6667, 0.8333, 0.3543], ["Ga", 0.5, 0.0, 0.3543], ["Ga", 0.6667, 0.3333, 0.3543], ["Ga", 0.8333, 0.6667, 0.3543], ["Ga", 0.8333, 0.1667, 0.3543], ["N", 0.1667, 0.6667, 0.3415], ["N", 0.3333, 1.0, 0.3415], ["N", 0.1667, 0.1667, 0.3415], ["N", 0.3333, 0.5, 0.3415], ["N", 0.5, 0.8333, 0.3415], ["N", 0.5, 0.3333, 0.3415], ["N", 0.6667, 0.6667, 0.3415], ["N", 0.8333, 1.0, 0.3415], ["N", 0.6667, 0.1667, 0.3415], ["N", 0.8333, 0.5, 0.3415], ["N", 0.0, 0.8333, 0.3415], ["N", 1.0, 0.3333, 0.3415], ["H", 0.3333, 1.0, 0.321], ["H", 0.1667, 0.1667, 0.321], ["H", 0.3333, 0.5, 0.321], ["H", 0.5, 0.8333, 0.321], ["H", 0.6667, 0.6667, 0.321], ["H", 0.6667, 0.1667, 0.321], ["H", 0.8333, 0.5, 0.321], ["H", 0.0, 0.8333, 0.321], ["H", 1.0, 0.3333, 0.321], ["Ga", 0.9989, 0.501, 0.0026], ["Ga", 0.1676, 0.8386, 0.9991], ["Ga", 0.0001, 0.0018, 0.9978], ["Ga", 0.1673, 0.3357, 0.0025], ["Ga", 0.3355, 0.6666, 0.9987], ["Ga", 0.334, 0.1665, 0.0055], ["Ga", 0.4941, 0.4946, 0.9985], ["Ga", 0.6678, 0.8315, 0.9978], ["Ga", 0.5025, 0.0003, 0.9992], ["Ga", 0.6638, 0.3312, 0.9998], ["Ga", 0.8364, 0.6647, 0.9982], ["Ga", 0.8332, 0.1666, 0.9998], ["N", 0.1684, 0.6702, 0.0116], ["N", 0.3367, 0.0012, 0.0135], ["N", 0.1672, 0.1684, 0.0132], ["N", 0.3331, 0.5016, 0.0139], ["N", 0.5015, 0.8322, 0.0119], ["N", 0.4988, 0.3341, 0.0137], ["N", 0.666, 0.6613, 0.0107], ["N", 0.8334, 0.9999, 0.0119], ["N", 0.668, 0.1675, 0.0127], ["N", 0.8313, 0.4978, 0.0132], ["N", 0.9993, 0.8357, 0.012], ["N", 0.0, 0.3343, 0.0139], ["Ga", 0.168, 0.6678, 0.0515], ["Ga", 0.3342, 0.999, 0.0525], ["Ga", 0.1654, 0.1664, 0.0527], ["Ga", 0.3341, 0.501, 0.0523], ["Ga", 0.5007, 0.833, 0.0512], ["Ga", 0.501, 0.3351, 0.0526], ["Ga", 0.6668, 0.6659, 0.0507], ["Ga", 0.8331, 0.9996, 0.0512], ["Ga", 0.667, 0.1669, 0.0517], ["Ga", 0.8324, 0.5, 0.0521], ["Ga", 0.9995, 0.8337, 0.0512], ["Ga", 0.9993, 0.333, 0.0526], ["N", 0.0, 0.5, 0.0649], ["N", 0.1667, 0.8333, 0.0649], ["N", 0.0, 0.0, 0.0649], ["N", 0.1667, 0.3333, 0.0649], ["N", 0.3333, 0.6667, 0.0649], ["N", 0.3333, 0.1667, 0.0649], ["N", 0.5, 0.5, 0.0649], ["N", 0.6667, 0.8333, 0.0649], ["N", 0.5, 0.0, 0.0649], ["N", 0.6667, 0.3333, 0.0649], ["N", 0.8333, 0.6667, 0.0649], ["N", 0.8333, 0.1667, 0.0649], ["Ga", 0.0, 0.5, 0.1042], ["Ga", 0.1667, 0.8333, 0.1042], ["Ga", 0.0, 0.0, 0.1042], ["Ga", 0.1667, 0.3333, 0.1042], ["Ga", 0.3333, 0.6667, 0.1042], ["Ga", 0.3333, 0.1667, 0.1042], ["Ga", 0.5, 0.5, 0.1042], ["Ga", 0.6667, 0.8333, 0.1042], ["Ga", 0.5, 0.0, 0.1042], ["Ga", 0.6667, 0.3333, 0.1042], ["Ga", 0.8333, 0.6667, 0.1042], ["Ga", 0.8333, 0.1667, 0.1042], ["N", 0.1667, 0.6667, 0.117], ["N", 0.3333, 1.0, 0.117], ["N", 0.1667, 0.1667, 0.117], ["N", 0.3333, 0.5, 0.117], ["N", 0.5, 0.8333, 0.117], ["N", 0.5, 0.3333, 0.117], ["N", 0.6667, 0.6667, 0.117], ["N", 0.8333, 1.0, 0.117], ["N", 0.6667, 0.1667, 0.117], ["N", 0.8333, 0.5, 0.117], ["N", 0.0, 0.8333, 0.117], ["N", 1.0, 0.3333, 0.117], ["Ga", 0.1667, 0.6667, 0.1562], ["Ga", 0.3333, 1.0, 0.1562], ["Ga", 0.1667, 0.1667, 0.1562], ["Ga", 0.3333, 0.5, 0.1562], ["Ga", 0.5, 0.8333, 0.1562], ["Ga", 0.5, 0.3333, 0.1562], ["Ga", 0.6667, 0.6667, 0.1562], ["Ga", 0.8333, 1.0, 0.1562], ["Ga", 0.6667, 0.1667, 0.1562], ["Ga", 0.8333, 0.5, 0.1562], ["Ga", 0.0, 0.8333, 0.1562], ["Ga", 1.0, 0.3333, 0.1562], ["N", 0.0, 0.5, 0.1691], ["N", 0.1667, 0.8333, 0.1691], ["N", 0.0, 0.0, 0.1691], ["N", 0.1667, 0.3333, 0.1691], ["N", 0.3333, 0.6667, 0.1691], ["N", 0.3333, 0.1667, 0.1691], ["N", 0.5, 0.5, 0.1691], ["N", 0.6667, 0.8333, 0.1691], ["N", 0.5, 0.0, 0.1691], ["N", 0.6667, 0.3333, 0.1691], ["N", 0.8333, 0.6667, 0.1691], ["N", 0.8333, 0.1667, 0.1691], ["Ga", 0.0, 0.5, 0.2083], ["Ga", 0.1667, 0.8333, 0.2083], ["Ga", 0.0, 0.0, 0.2083], ["Ga", 0.1667, 0.3333, 0.2083], ["Ga", 0.3333, 0.6667, 0.2083], ["Ga", 0.3333, 0.1667, 0.2083], ["Ga", 0.5, 0.5, 0.2083], ["Ga", 0.6667, 0.8333, 0.2083], ["Ga", 0.5, 0.0, 0.2083], ["Ga", 0.6667, 0.3333, 0.2083], ["Ga", 0.8333, 0.6667, 0.2083], ["Ga", 0.8333, 0.1667, 0.2083], ["N", 0.1667, 0.6667, 0.2212], ["N", 0.3333, 1.0, 0.2212], ["N", 0.1667, 0.1667, 0.2212], ["N", 0.3333, 0.5, 0.2212], ["N", 0.5, 0.8333, 0.2212], ["N", 0.5, 0.3333, 0.2212], ["N", 0.6667, 0.6667, 0.2212], ["N", 0.8333, 1.0, 0.2212], ["N", 0.6667, 0.1667, 0.2212], ["N", 0.8333, 0.5, 0.2212], ["N", 0.0, 0.8333, 0.2212], ["N", 1.0, 0.3333, 0.2212], ["H", 0.3333, 1.0, 0.2416], ["H", 0.1667, 0.1667, 0.2416], ["H", 0.3333, 0.5, 0.2416], ["H", 0.5, 0.8333, 0.2416], ["H", 0.6667, 0.6667, 0.2416], ["H", 0.6667, 0.1667, 0.2416], ["H", 0.8333, 0.5, 0.2416], ["H", 0.0, 0.8333, 0.2416], ["H", 1.0, 0.3333, 0.2416], ["O", 0.4745, 0.512, 0.5981], ["O", 0.0777, 0.2278, 0.7608], ["O", 0.7155, 0.1183, 0.6366], ["O", 0.5236, 0.0136, 0.9638], ["Si", 0.513, 0.9887, 0.932], ["O", 0.5186, 0.0174, 0.5981], ["O", 0.3506, 0.8993, 0.9225], ["O", 0.5717, 0.1945, 0.7324], ["O", 0.9835, 0.8323, 0.6381], ["O", 0.117, 0.1945, 0.9051], ["O", 0.4664, 0.6198, 0.8058], ["Sn", 0.8419, 0.481, 0.6782], ["Si", 0.8835, 0.0256, 0.8127], ["O", 0.421, 0.4478, 0.9642], ["Si", 0.5247, 0.2674, 0.7096], ["O", 0.1158, 0.0117, 0.6852], ["Si", 0.514, 0.6139, 0.7759], ["Sn", 0.1626, 0.9917, 0.6231], ["O", 0.6545, 0.35, 0.6888], ["Si", 0.3183, 0.4944, 0.9508], ["O", 0.2226, 0.3726, 0.823], ["Si", 0.4536, 0.524, 0.6621], ["O", 0.3867, 0.1456, 0.6929], ["O", 0.827, 0.5079, 0.7839], ["Si", 0.1971, 0.8573, 0.9332], ["O", 0.8822, 0.3417, 0.6595], ["O", 0.3788, 0.5135, 0.758], ["O", 0.7541, 0.6802, 0.6569], ["O", 0.0161, 0.3531, 0.9204], ["O", 0.0787, 0.974, 0.7468], ["O", 0.5126, 0.5967, 0.691], ["O", 0.1405, 0.4013, 0.8733], ["O", 0.8098, 0.6712, 0.6], ["O", 0.7833, 0.6828, 0.8183], ["O", 0.202, 0.8925, 0.9647], ["O", 0.987, 0.4811, 0.9634], ["O", 0.6213, 0.793, 0.5984], ["Si", 0.6792, 0.8308, 0.9305], ["Sn", 0.0251, 0.0223, 0.9261], ["O", 0.552, 0.3882, 0.9022], ["O", 0.6202, 0.7677, 0.845], ["Sn", 0.4579, 0.2817, 0.6256], ["O", 0.2205, 0.2971, 0.7148], ["O", 0.9634, 0.4771, 0.7113], ["Si", 0.1887, 0.4713, 0.8437], ["O", 0.0062, 0.0279, 0.7939], ["O", 0.3309, 0.6226, 0.8477], ["O", 0.841, 0.5275, 0.6382], ["Sn", 0.6069, 0.5703, 0.8878], ["Sn", 0.6421, 0.3268, 0.9275], ["O", 0.1616, 0.3174, 0.5986], ["O", 0.6975, 0.8258, 0.9625], ["O", 0.3395, 0.64, 0.9623], ["O", 0.025, 0.0416, 0.6007], ["O", 0.1368, 0.9401, 0.9161], ["Sn", 0.824, 0.1299, 0.6709], ["Si", 0.9698, 0.8048, 0.7426], ["Si", 0.0245, 0.1884, 0.6113], ["Si", 0.4732, 0.6271, 0.8382], ["Si", 0.0099, 0.0555, 0.7622], ["Sn", 0.0671, 0.3448, 0.7282], ["O", 0.2539, 0.8731, 0.7041], ["O", 0.071, 0.4804, 0.8254], ["O", 0.2495, 0.9316, 0.6534], ["Si", 0.2593, 0.9922, 0.6846], ["O", 0.2234, 0.5447, 0.7155], ["O", 0.2867, 0.4612, 0.9192], ["O", 0.0465, 0.065, 0.964], ["Si", 0.4868, 0.657, 0.61], ["O", 0.4766, 0.6477, 0.6418], ["O", 0.8314, 0.9132, 0.9159], ["O", 0.4686, 0.892, 0.644], ["O", 0.8247, 0.9545, 0.6726], ["Si", 0.7012, 0.9272, 0.765], ["Si", 0.8422, 0.6759, 0.6312], ["Si", 0.7777, 0.6243, 0.7885], ["O", 0.8679, 0.7822, 0.7178], ["O", 0.9155, 0.184, 0.8149], ["Sn", 0.9225, 0.4935, 0.7525], ["O", 0.8686, 0.2063, 0.9638], ["Sn", 0.829, 0.3435, 0.6207], ["O", 0.9947, 0.2264, 0.6947], ["O", 0.8526, 0.9912, 0.7499], ["O", 0.1915, 0.8408, 0.6028], ["O", 0.5066, 0.1522, 0.6418], ["Sn", 0.3937, 0.4811, 0.7201], ["O", 0.787, 0.7024, 0.8706], ["O", 0.5885, 0.1396, 0.9167], ["O", 0.8895, 0.6578, 0.9635], ["O", 0.5919, 0.7637, 0.76], ["O", 0.9788, 0.6827, 0.6835], ["O", 0.6358, 0.0179, 0.753], ["O", 0.6206, 0.5535, 0.7769], ["O", 0.8859, 0.1893, 0.5985], ["Sn", 0.9023, 0.8346, 0.6797], ["O", 0.0108, 0.186, 0.6437], ["Sn", 0.0726, 0.3464, 0.7977], ["O", 0.4949, 0.3772, 0.7242], ["Si", 0.1422, 0.3503, 0.9031], ["O", 0.8777, 0.7565, 0.7698], ["O", 0.6225, 0.3426, 0.9654], ["Si", 0.9451, 0.5838, 0.9433], ["O", 0.2876, 0.4172, 0.6651], ["O", 0.3276, 0.1457, 0.5978], ["O", 0.09, 0.6896, 0.929], ["O", 0.5916, 0.9065, 0.9227], ["O", 0.9857, 0.4803, 0.5993], ["Si", 0.6874, 0.1459, 0.7318], ["Si", 0.7715, 0.7733, 0.8434], ["O", 0.5942, 0.6717, 0.9186], ["Sn", 0.1586, 0.2224, 0.6753], ["O", 0.8362, 0.4772, 0.922], ["Si", 0.5487, 0.0426, 0.6296], ["O", 0.655, 0.3291, 0.6012], ["O", 0.0378, 0.7002, 0.7406], ["O", 0.5261, 0.4371, 0.6499], ["O", 0.2522, 0.1756, 0.6435], ["O", 0.4842, 0.5084, 0.856], ["O", 0.8392, 0.2777, 0.7432], ["O", 0.3445, 0.6725, 0.6013], ["O", 0.7011, 0.1057, 0.7015], ["O", 0.8796, 0.9395, 0.8393], ["Si", 0.9983, 0.3429, 0.9521], ["O", 0.734, 0.9409, 0.7969], ["Sn", 0.2764, 0.7672, 0.6327], ["Sn", 0.1477, 0.667, 0.6996], ["O", 0.153, 0.3729, 0.9646], ["O", 0.1812, 0.6333, 0.6609], ["O", 0.0745, 0.4578, 0.7643]]}, "definitions": "The barrier for holes is the channel's valence edge less the insulator's, and that for electrons is the insulator's conduction edge less the channel's. By our own rule, the glass's valence edge passes over one filled level for every 20 anions, which in oxides usually puts it 0.2 to 0.7 eV under the highest, and with nitrogen can put it further. Its conduction edge passes over up to as many empty levels that are spread over fewer than ten atoms.", "run_times": ["r²SCAN and HSE06 on the channel's crystal (4 atoms): 11 s on 16 vCPUs (Intel Xeon).", "melt, quench and vibrations of the glass with PET-MAD, 6 runs (114 atoms): 1,793 to 2,736 s each on 4 vCPUs (AMD EPYC).", "r²SCAN relaxation of the glass in the DFT code, 6 runs (114 atoms): 236 to 503 s each on 16 vCPUs (AMD EPYC).", "levels of the glass in the DFT code, once with HSE06 and twice with dielectric-dependent PBE0, 6 runs (114 atoms): 287 to 449 s each on 16 vCPUs (AMD EPYC).", "melt and quench of the insulator on the channel with PET-MAD, 10 runs (297 atoms): 664 to 1,768 s each on 16 vCPUs (AMD EPYC, Intel Xeon).", "r²SCAN relaxation of the stack in the DFT code, 10 runs (387 atoms): 360 to 1,059 s each on 16 vCPUs (AMD EPYC, Intel Xeon)."]}